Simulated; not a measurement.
{"formula": "Cs2UOI5", "space_group": "I4mm", "property": "magnetic ordering temperature, exchange couplings and magnons", "method": {"name": "r²SCAN+U (U = 1 eV on uranium) fit to collinear orders' energies, with a classical Monte Carlo", "program": "The DFT code and UppASD 6.0.2", "known_error": "Our tests had too few crystals with such spins to give its error."}, "notes": ["The couplings are from the energies of collinear orders, with the relaxed crystal held. 10 runs were made, in cells of up to 36 atoms. The k-meshes have 6 to 18 points.", "The Curie–Weiss temperature is much rougher than an ordering temperature, and can have the wrong sign where couplings compete.", "With the same couplings, quantum spins S would have mean-field and Curie–Weiss temperatures (S + 1)/S times as large as these classical ones.", "With a U the couplings and magnons may still be too strong. Classical spins order too low, which can hide that in the temperature.", "The remaining notes are on the crystal's structure and ground state.", "The ground state's moments on uranium are the spins alone, without the orbital moments that spin–orbit coupling brings. The real moments on uranium, and their order, may be quite different, or they may vanish.", "In our tests on UO₂, CeO₂ and CeF₃, the gap in r²SCAN+U was about 1 to 3 eV too narrow (against the measured gaps in Chen and Kaltsoyannis, J. Phys. Chem. C 126, 11426, 2022; Lukens et al., Chemical Science, 2023; and Itoh et al., Journal of Luminescence, 2009).", "With spin–orbit coupling a gap in r²SCAN+U is usually too narrow, so it needn't be nearer the real one than the gap without.", "r²SCAN+U can choose the wrong magnetic order, or give one to a crystal that really has none."], "caution": "Some of these results are doubtful; see the notes after them.", "values": {"neel_temperature_K": null}, "structure": {"cell": {"a": 8.645, "c": 11.22}, "sites": [["Cs", "4b", 0, 0.5, 0], ["U", "2a", 0, 0, 0.24], ["O", "2a", 0, 0, 0.0803], ["I", "2a", 0, 0, 0.5044], ["I", "8c", 0.2495, 0.2495, 0.2498]], "relaxed_in": "r²SCAN+U (U = 1 eV on uranium)", "starting_structure": "a calculated one from the Alexandria database"}, "ground_state": {"method": "r²SCAN+U", "program": "dft", "energy_above_hull_meV_per_atom": 64, "magnetic_order": "antiferromagnetic"}, "notes_on_the_results": {"notes": ["Because of the f moments of U, none of the figures below is given as a value.", "They are fitted to E = −Σ J e·e over pairs of unit vectors, so a positive J favours parallel spins. There are 2 couplings, out to 8.6 Å, which take in those of longer bonds. The fit misses the energies by 0.01 meV per spin, where those energies span 0.83 meV per spin. The spins are U 1.0 μB, by the orders' net moments. Spin–orbit coupling is left out, and the functional describes the f moments of U badly, so what follows may be far from the truth.", "The chief couplings in meV, each with the first atom's number of such neighbours and how their spins lie: U–U −0.08 (8 at 8.30 Å, half opposed), −0.13 (4 at 8.64 Å, opposed).", "All of one atom's couplings add up to: U +0.50 meV. In such a sum each counts as positive where it favours this order. In the model, parallel spins lie 0.82 meV per spin above this order, with the structure held.", "In the model this order is stable against every small turn, so no spiral, canting or other order lies lower.", "In a classical Monte Carlo (UppASD) it orders at 0.76 K, against 2.0 K in mean field. In one direction its order has next to no stiffness, since its layers or chains are hardly coupled or since couplings cancel, and a lone layer or chain of such spins never quite orders. So the Monte Carlo's figure is only an estimate: the temperature at which the order spreads across the finite sample that was simulated, or across one of its layers. Whether and where the real crystal orders would depend on its anisotropy and on quantum fluctuations, which are left out. Couplings that oppose this order cancel 39% of those that favour it. The Monte Carlo's figure is sensitive to errors in that share. The Curie–Weiss temperature is −4.4 K for these classical spins.", "Magnons, by UppASD's linear spin-wave theory without anisotropy: their band is 1.6 meV wide, and long waves travel at 1.5 km/s in the fastest direction. The long waves' speed in the slowest direction couldn't be settled. But the long waves depend too much on distant couplings for that to be given as a value.", "The remaining notes are on the crystal's structure and ground state.", "The spins lie 8.3 Å or more apart and hardly couple, so they would be paramagnetic at all but the lowest temperatures."]}, "run_times": {"this_property": ["r²SCAN+U single point, 6 runs (18 atoms, spin-polarised): from 2.8 min (18 k-points) to 5.2 min (15 k-points) on 4 vCPUs (Intel Xeon), summing to 23 min.", "r²SCAN+U single point, 4 runs (36 atoms, spin-polarised): from 93 s (6 k-points) to 2.4 min (9 k-points) on 16 vCPUs (Intel Xeon), summing to 7.8 min.", "UppASD, classical Heisenberg Monte Carlo temperature scan with the model's ground state and spin waves (2 spins and 12 couplings per cell, supercells of some thousands of spins): 20 s on 16 vCPUs (Intel Xeon).", "Together these used 3.7 vCPU-hours."]}}